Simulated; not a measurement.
{"material": "amorphous SiO₂/largely crystalline HfO₂ with an oxide layer of 75% Sr and 25% Ge", "family": "dipole layers between amorphous silica and largely crystalline hafnia", "design": {"dopant": "Ge", "codopant": "Sr", "share": 75}, "added_cations_1e14_per_cm2": {"Ge": 1.81, "Sr": 5.44}, "method": "Learned potentials made this structure. NEP89 quenched the two films, and PET-MAD relaxed them, and then, with every mass set to 25 u, melted the middle of the stack at 5000 K, held it at 3200 K for 4.5 ps, cooled it to 1400 K in 9 ps and then to 100 K, and relaxed it. r²SCAN at 500 eV (PAW, Γ point, dipole correction) then relaxed it for up to 12 steps, towards 0.12 eV/Å. Atoms tagged 0 stayed where the potentials put them, and those tagged 2 moved as one body. The undoped stacks' and crystalline oxides' values were calculated beforehand in the DFT code, with the same PAW files. A threshold shift is the vacuum step of a blank, which is the same stack with a layer of HfO₂, less this stack's.", "check_against_measurements": "This method missed its check: for six elements, differences between mean shifts were 0.32 V off, where 0.25 was allowed and predicting no change gives 0.44. That supports a large change's direction, and not its size. The other quantities are unchecked. No measured shift was compared for Ge. Measured with Sr alone, in other stacks: the most negative of five caps of unknown dose (Kirsch et al., Applied Physics Letters, 2008), whose shifts were 0.25 to 0.6 V in size (Sivasubramani et al., VLSI Symposium 2007).", "limits": "There is no silicon channel, gate metal or fixed charge, and the layer was put at the interface by hand. The potentials have no explicit long-range electrostatics. PET-MAD's energies favour large dipoles more than r²SCAN's do, so it probably exaggerates differences between layers. The slab's free faces can set its gap. The melt's height is fixed by an assumed volume for each oxide, which the added thickness mostly repeats.", "note": "This is one small glass. Its step scatters from glass to glass by 0.6 to 1.2 V, depending on the layer, so only the mean of many is a prediction. A state's shares are as the DFT code divides it among the atoms, and another division would give other shares.", "zero_of_the_shifts": "The blank only adds HfO₂ to HfO₂, which should shift nothing, yet its vacuum step lies 0.26 ± 0.05 V from that of the stack with no layer, for an unknown cause. So the zero of these shifts is unsure by about that much, and those from the blank were mostly more negative than the measured ones.", "threshold_shift_of_all_cells_V": {"mean": -0.923, "standard_error": 0.083, "cells": 128, "mean_from_the_stack_with_no_layer": -0.659}, "r2SCAN": {"vacuum_step_hafnia_less_silica_eV": -0.383, "slab_gap_eV": 4.291, "highest_filled_state_shares": {"O": 0.94, "Si": 0.01, "Hf": 0.02, "Sr": 0.02, "Ge": 0.01}, "lowest_empty_state_shares": {"O": 0.39, "Si": 0.0, "Hf": 0.6, "Sr": 0.0, "Ge": 0.0}, "threshold_shift_V": -1.319, "largest_force_left_eV_per_angstrom": 0.112, "dopants": {"Ge": {"effective_coordination_number": 3.89, "oxygen_bond_angstrom": 1.759, "share_of_its_oxygens_on_Si": 0.12, "share_of_its_oxygens_on_Hf": 0.75}, "Sr": {"effective_coordination_number": 5.48, "oxygen_bond_angstrom": 2.537, "share_of_its_oxygens_on_Si": 0.48, "share_of_its_oxygens_on_Hf": 0.62}}, "Si_O_Si_bridges": 42, "oxygens_on_one_Si": 13, "O_O_bonds": 0}, "structure_from_the_learned_potentials": {"cell_angstrom": [10.5, 10.5, 29.0], "elements": "O O O O O Si Si Si Si O Si Si O O O O O O O O Si Si O O Si Si O O O O Si O O Si Si O O Si O O Si Si Si Si O Si O O O O O O Si Si O O O Si O O O O O Si O O O O O Si O O Hf O Hf Hf Hf Hf O O O O O O O O O O O Hf O O O O O O O O O O O O O O Hf Hf Hf O O O O O Hf Hf Hf O O O O O Hf Hf Hf Hf Hf Hf O Hf O Hf Hf O O O O O Hf Hf O O Hf O O O O Sr O O Sr O O O O Sr O Sr Ge O Ge Sr Sr O", "tags": "011010011110010011100101011000111100001111111011100001110000000000111001221111211121211221222121121212211212212121211212122122221122111121222112111111111111111111", "positions_angstrom": [[1.5, 6.109, 8.582], [10.12, 1.988, 11.772], [0.52, 10.006, 11.622], [9.453, 1.032, 5.255], [8.043, 6.617, 12.46], [4.208, 8.184, 6.26], [9.647, 2.476, 6.05], [9.035, 6.025, 11.334], [0.805, 8.432, 11.333], [3.912, 9.366, 10.628], [7.898, 3.958, 9.501], [3.072, 6.487, 8.448], [7.533, 4.379, 7.951], [10.018, 4.784, 11.839], [8.498, 3.562, 5.636], [2.8, 2.696, 7.574], [2.286, 1.41, 9.904], [1.57, 3.562, 11.03], [2.258, 7.939, 11.953], [9.347, 2.106, 7.613], [7.524, 4.675, 6.365], [10.433, 3.43, 11.028], [7.769, 8.031, 7.694], [4.261, 2.918, 10.705], [6.704, 9.218, 7.723], [0.227, 7.051, 8.91], [8.969, 8.454, 15.43], [3.265, 4.152, 5.49], [8.193, 6.123, 5.98], [9.105, 8.671, 5.454], [2.764, 2.39, 11.161], [6.149, 2.742, 12.627], [9.222, 0.438, 9.772], [5.778, 2.393, 11.134], [9.963, 10.041, 5.766], [0.976, 9.902, 5.247], [5.645, 8.907, 6.538], [2.952, 1.328, 8.438], [5.707, 0.692, 11.012], [2.82, 1.759, 12.613], [9.788, 7.453, 16.415], [3.673, 7.847, 11.159], [9.722, 0.461, 11.337], [3.043, 0.152, 17.035], [9.51, 6.504, 9.8], [2.338, 2.895, 6.017], [6.849, 2.785, 9.946], [3.636, 6.772, 9.956], [7.73, 5.117, 10.604], [3.351, 7.867, 7.613], [0.69, 3.065, 5.885], [9.98, 10.101, 7.388], [4.397, 5.188, 6.128], [4.972, 10.314, 9.874], [5.991, 9.201, 9.202], [0.306, 6.479, 15.626], [5.934, 4.643, 5.925], [2.359, 10.478, 5.862], [3.961, 5.355, 7.696], [3.424, 9.337, 5.44], [2.252, 0.192, 7.494], [2.692, 1.472, 5.267], [4.458, 0.77, 8.702], [8.807, 7.499, 6.587], [10.143, 7.243, 7.45], [4.354, 6.725, 5.513], [0.841, 8.331, 9.702], [9.485, 3.474, 9.708], [9.494, 0.77, 14.903], [9.003, 0.622, 8.17], [7.481, 0.161, 7.74], [10.315, 7.363, 11.988], [3.908, 5.034, 23.324], [5.058, 3.283, 23.749], [6.052, 9.933, 18.42], [0.391, 1.833, 18.868], [8.232, 9.872, 14.277], [8.28, 1.758, 16.216], [10.307, 3.292, 23.753], [9.464, 0.575, 19.428], [3.753, 6.81, 18.823], [1.15, 3.273, 20.095], [2.615, 3.29, 23.7], [5.922, 8.133, 17.412], [5.378, 5.034, 21.935], [3.144, 5.857, 16.275], [8.076, 3.641, 15.88], [5.377, 8.536, 21.933], [10.304, 10.291, 23.748], [4.153, 7.462, 16.716], [7.862, 10.29, 23.699], [7.904, 8.54, 21.741], [5.378, 1.537, 21.93], [4.342, 9.599, 19.565], [2.613, 10.287, 23.696], [10.204, 4.077, 14.355], [5.768, 6.334, 14.801], [2.657, 1.542, 21.741], [2.112, 1.039, 18.087], [2.655, 8.541, 21.736], [0.812, 5.02, 17.976], [5.055, 10.286, 23.746], [5.052, 6.784, 23.748], [7.234, 1.207, 17.856], [5.003, 5.19, 19.422], [1.243, 10.292, 22.223], [7.799, 1.913, 19.664], [7.906, 5.038, 21.744], [10.303, 6.788, 23.749], [1.133, 6.896, 20.127], [7.861, 6.793, 23.699], [9.194, 3.41, 19.409], [6.496, 3.286, 22.223], [2.754, 8.454, 19.58], [1.246, 3.293, 22.225], [1.158, 9.758, 19.968], [6.584, 0.254, 20.141], [7.907, 1.542, 21.742], [1.644, 3.7, 15.991], [7.865, 3.29, 23.7], [10.4, 5.108, 19.747], [3.905, 8.535, 23.322], [9.156, 8.539, 23.327], [7.364, 6.879, 18.384], [6.492, 6.786, 22.224], [9.159, 5.038, 23.328], [2.611, 6.791, 23.692], [3.911, 1.536, 23.324], [6.016, 5.44, 17.84], [10.032, 4.448, 16.208], [6.494, 10.287, 22.223], [0.127, 8.541, 21.937], [3.54, 3.981, 18.473], [4.62, 0.503, 17.369], [7.923, 8.853, 18.725], [6.311, 6.624, 20.103], [9.159, 1.541, 23.328], [9.818, 8.701, 19.537], [0.129, 1.545, 21.937], [2.656, 5.036, 21.739], [1.241, 6.79, 22.22], [9.1, 6.666, 19.592], [10.087, 2.381, 17.103], [0.127, 5.04, 21.935], [4.841, 7.401, 12.18], [7.205, 8.44, 11.268], [2.884, 8.989, 17.409], [8.759, 6.24, 16.946], [4.702, 0.635, 14.063], [6.952, 0.584, 15.17], [4.118, 8.486, 14.895], [6.189, 3.27, 20.036], [2.746, 0.523, 15.519], [7.25, 4.644, 13.775], [8.563, 10.295, 12.246], [1.168, 5.825, 13.581], [2.442, 4.592, 17.248], [10.404, 8.281, 17.692], [5.357, 7.719, 13.917], [1.092, 1.892, 14.433], [4.016, 1.746, 19.683], [6.455, 9.028, 13.486]]}, "structure_after_r2SCAN": {"cell_angstrom": [10.5, 10.5, 29.0], "elements": "O O O O O Si Si Si Si O Si Si O O O O O O O O Si Si O O Si Si O O O O Si O O Si Si O O Si O O Si Si Si Si O Si O O O O O O Si Si O O O Si O O O O O Si O O O O O Si O O Hf O Hf Hf Hf Hf O O O O O O O O O O O Hf O O O O O O O O O O O O O O Hf Hf Hf O O O O O Hf Hf Hf O O O O O Hf Hf Hf Hf Hf Hf O Hf O Hf Hf O O O O O Hf Hf O O Hf O O O O Sr O O Sr O O O O Sr O Sr Ge O Ge Sr Sr O", "tags": "011010011110010011100101011000111100001111111011100001110000000000111001221111211121211221222121121212211212212121211212122122221122111121222112111111111111111111", "positions_angstrom": [[1.5, 6.109, 8.582], [10.114, 2.091, 11.734], [0.434, 10.058, 11.603], [9.453, 1.032, 5.255], [7.997, 6.731, 12.374], [4.208, 8.184, 6.26], [9.647, 2.476, 6.05], [9.029, 6.09, 11.318], [0.744, 8.497, 11.292], [3.827, 9.389, 10.532], [7.855, 3.98, 9.514], [3.072, 6.487, 8.448], [7.533, 4.379, 7.951], [10.039, 4.849, 11.804], [8.498, 3.562, 5.636], [2.8, 2.696, 7.574], [2.266, 1.404, 9.892], [1.534, 3.635, 10.809], [2.19, 8.011, 11.919], [9.347, 2.106, 7.613], [7.524, 4.675, 6.365], [10.418, 3.525, 10.945], [7.769, 8.031, 7.694], [4.215, 2.929, 10.657], [6.704, 9.218, 7.723], [0.226, 7.051, 8.906], [8.561, 8.971, 15.406], [3.265, 4.152, 5.49], [8.193, 6.123, 5.98], [9.105, 8.671, 5.454], [2.692, 2.475, 11.096], [6.053, 2.762, 12.61], [9.192, 0.473, 9.771], [5.719, 2.395, 11.115], [9.963, 10.041, 5.766], [0.976, 9.902, 5.247], [5.645, 8.907, 6.538], [2.952, 1.328, 8.438], [5.671, 0.698, 10.992], [2.636, 1.981, 12.598], [9.324, 7.994, 16.447], [3.611, 7.896, 11.135], [9.674, 0.562, 11.336], [2.548, 0.648, 16.891], [9.504, 6.489, 9.768], [2.338, 2.895, 6.017], [6.805, 2.805, 9.943], [3.616, 6.781, 9.961], [7.711, 5.127, 10.628], [3.351, 7.867, 7.613], [0.69, 3.065, 5.885], [9.98, 10.101, 7.388], [4.397, 5.188, 6.128], [4.952, 10.307, 9.86], [5.991, 9.199, 9.204], [-0.19, 6.987, 15.671], [5.934, 4.643, 5.925], [2.359, 10.478, 5.862], [3.961, 5.355, 7.696], [3.424, 9.337, 5.44], [2.252, 0.192, 7.494], [2.692, 1.472, 5.267], [4.458, 0.77, 8.702], [8.807, 7.499, 6.587], [10.143, 7.243, 7.45], [4.354, 6.725, 5.513], [0.8, 8.368, 9.666], [9.439, 3.51, 9.66], [9.106, 1.335, 14.858], [9.003, 0.622, 8.17], [7.481, 0.161, 7.74], [10.255, 7.429, 11.942], [3.302, 5.825, 23.199], [4.452, 4.074, 23.624], [5.535, 10.638, 18.294], [0.004, 2.203, 18.924], [7.879, 10.378, 14.266], [7.875, 2.252, 16.206], [9.702, 4.084, 23.628], [8.808, 1.262, 19.437], [3.109, 7.48, 18.874], [0.432, 3.906, 19.968], [2.01, 4.082, 23.575], [5.453, 8.86, 17.275], [4.772, 5.825, 21.81], [2.609, 6.368, 16.199], [7.616, 4.117, 15.874], [4.771, 9.327, 21.808], [9.698, 11.083, 23.623], [3.741, 7.87, 16.834], [7.256, 11.081, 23.574], [7.298, 9.331, 21.616], [4.773, 2.328, 21.805], [3.768, 10.305, 19.403], [2.007, 11.079, 23.571], [9.712, 4.631, 14.374], [5.686, 6.513, 14.657], [2.051, 2.334, 21.616], [1.689, 1.607, 17.93], [2.049, 9.332, 21.611], [0.273, 5.686, 17.95], [4.449, 11.078, 23.621], [4.446, 7.576, 23.623], [6.657, 1.902, 17.782], [4.402, 5.866, 19.426], [0.637, 11.084, 22.098], [7.257, 2.658, 19.541], [7.3, 5.83, 21.618], [9.698, 7.58, 23.624], [0.487, 7.802, 20.015], [7.255, 7.584, 23.574], [8.37, 4.359, 19.281], [5.89, 4.078, 22.098], [2.149, 9.189, 19.438], [0.64, 4.084, 22.1], [0.567, 10.688, 19.843], [5.936, 1.052, 20.021], [7.302, 2.333, 21.617], [1.102, 4.209, 16.017], [7.259, 4.081, 23.575], [9.706, 5.776, 19.638], [3.299, 9.327, 23.196], [8.55, 9.33, 23.202], [6.79, 7.598, 18.3], [5.886, 7.577, 22.099], [8.553, 5.83, 23.202], [2.005, 7.582, 23.567], [3.305, 2.327, 23.199], [5.174, 6.357, 17.69], [9.498, 4.976, 16.225], [5.888, 11.079, 22.098], [-0.479, 9.332, 21.812], [2.979, 4.633, 18.486], [4.128, 1.058, 17.096], [7.367, 9.539, 18.664], [5.724, 7.339, 19.988], [8.553, 2.333, 23.203], [9.229, 9.36, 19.532], [-0.477, 2.336, 21.812], [2.05, 5.827, 21.614], [0.635, 7.581, 22.095], [8.48, 7.411, 19.592], [9.567, 2.868, 17.255], [-0.479, 5.832, 21.81], [4.771, 7.551, 12.187], [7.135, 8.602, 11.396], [2.378, 9.519, 17.314], [8.253, 6.824, 17.004], [4.326, 0.858, 14.166], [6.572, 0.982, 15.233], [3.849, 8.671, 14.88], [5.543, 4.065, 19.918], [2.19, 0.886, 15.365], [7.052, 4.844, 13.575], [8.475, 10.515, 12.263], [1.004, 6.223, 13.856], [1.865, 5.174, 17.245], [9.876, 8.918, 17.686], [5.165, 7.95, 13.96], [0.708, 2.39, 14.322], [3.55, 2.391, 19.556], [6.208, 9.322, 13.514]]}, "run_times": ["melt and quench of 2 cells with the learned potential PET-MAD, 64 runs (162 atoms): 2,434 to 6,188 s each on 4 vCPUs (AMD EPYC, Intel Xeon).", "r²SCAN relaxation, 128 runs (162 atoms): 106 to 1,242 s each on 16 vCPUs (AMD EPYC, Intel Xeon).", "HSE06 single point, 4 runs (162 atoms): 413 to 866 s each on 16 vCPUs (AMD EPYC, Intel Xeon)."]}